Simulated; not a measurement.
{"formula": "LiZn2ReN4", "space_group": "Pmn2_1", "property": "effective masses", "method": {"name": "r²SCAN without spin–orbit coupling or phonons, as the bare bands' conductivity masses, averaged over each edge's carriers at 300 K", "program": "The DFT code and BoltzTraP2 26.3.1", "known_error": "In our tests against HSE06 with spin–orbit coupling, r²SCAN's mean masses were 8% off for the electrons of 12 semiconductors and 13% off for the holes of nine, which were mostly too light."}, "notes": ["A carrier's mass is the harmonic mean over directions.", "The distance to the next band is the least at one k-point, among the states within 0.1 eV of the edge.", "Spin–orbit coupling on its heavy atoms can change the masses markedly.", "Coordinates of k are in the reciprocal axes of the conventional cell.", "The remaining notes are on the crystal's structure and ground state.", "The gap in r²SCAN is typically 20 to 30% too narrow, by our tests."], "structure": {"cell": {"a": 6.571, "b": 5.559, "c": 5.28}, "sites": [["Li", "2a", 0, 0.1633, 0], ["Zn", "4b", 0.2468, 0.3295, 0.4922], ["Re", "2a", 0, 0.8252, 0.4927], ["N", "2a", 0, 0.1375, 0.5965], ["N", "2a", 0, 0.8102, 0.1503], ["N", "4b", 0.2258, 0.6739, 0.6105]], "relaxed_in": "r²SCAN", "starting_structure": "a calculated one from the Alexandria database"}, "values": {"electron_mass_mₑ": 1.4, "electron_masses_by_direction_mₑ": {"along a": 1.0, "along c": 1.0, "along b": 4.2}, "electron_density_of_states_mass_mₑ": 2.7, "effective_density_of_conduction_states_at_300_K_per_cm3": 1.1e+20, "conduction_bottom_at": "zone-boundary point k = (0.5, 0.5, 0.5)", "distance_to_the_next_conduction_band_eV": 0.0, "hole_mass_mₑ": 1.5, "hole_masses_by_direction_mₑ": {"along b": 0.91, "along c": 2.2, "along a": 2.3}, "hole_density_of_states_mass_mₑ": 1.6, "effective_density_of_valence_states_at_300_K_per_cm3": 4.9e+19, "valence_top_at": "zone-boundary point k = (0, 0.5, 0)", "distance_to_the_next_valence_band_eV": 0.3}, "ground_state": {"method": "r²SCAN", "program": "dft", "energy_above_hull_meV_per_atom": 0, "magnetic_order": "none"}, "notes_on_the_results": {"notes": ["Two bands meet at the conduction bottom, to within 5 meV."]}, "run_times": {"this_property": ["r²SCAN single point with band energies, 2 runs (16 atoms, 48 k-points): 21 s (bands at 63 k-points) and 25 s (bands at 57 k-points) on 4 vCPUs (Intel Xeon).", "r²SCAN single point with band energies, 4 runs (16 atoms, 48 k-points): from 19 s (bands at 249 k-points) to 24 s (bands at 320 k-points) on 16 vCPUs (Intel Xeon), summing to 86 s.", "BoltzTraP2, band interpolation and Boltzmann transport (16 atoms, 6 bands, 608 irreducible k-points): 21 s on 4 vCPUs (AMD EPYC).", "Together these used 27 vCPU-minutes."]}}